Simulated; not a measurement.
{"formula": "NbPd14In", "space_group": "P4/mmm", "property": "Bader charges", "method": {"name": "r²SCAN, with Bader's analysis of the density", "program": "our DFT code", "known_error": "In our tests on over 100 crystals, our DFT code's and VASP's mean charges of an element differed by 0.01 e in the median, and by about 0.3 e at most, in perchlorates, where our DFT code's match a calculation with all the electrons."}, "notes": ["Sites are numbered by element in the order of the structure's list, and are given only where an element's atoms differ by 0.05 e or more.", "A Bader charge is not an oxidation state: in a salt it's usually smaller, and in an alloy it also counts how the atoms share the space.", "Our own script averages the atoms' charges, and gives any maximum of the density on a bond between two like atoms of a non-metal or metalloid to those atoms.", "Electrons between the atoms, as in an electride, count as an atom's unless the density has a maximum there."], "values": {"mean_charges_e": {"Nb": 1.58, "Pd": -0.18, "In": 0.9}, "charges_of_unlike_sites_e": {"Pd1": -0.01, "Pd2": -0.08, "Pd3": -0.06, "Pd4": -0.31, "Pd5": -0.21}, "mean_basin_volumes_Å3": {"Nb": 12.5, "Pd": 15.6, "In": 13.9}}, "structure": {"cell": {"a": 5.617, "c": 7.752}, "sites": [["Nb", "1a", 0, 0, 0], ["Pd", "1b", 0, 0, 0.5], ["Pd", "1d", 0.5, 0.5, 0.5], ["Pd", "2e", 0, 0.5, 0.5], ["Pd", "2f", 0, 0.5, 0], ["Pd", "8r", 0.2458, 0.2458, 0.2469], ["In", "1c", 0.5, 0.5, 0]], "relaxed_in": "r²SCAN", "starting_structure": "a calculated one from the Alexandria database"}, "ground_state": {"method": "r²SCAN", "program": "our DFT code", "energy_above_hull_meV_per_atom": 41, "magnetic_order": "none"}, "run_times": {"this_property": ["Our DFT code, r²SCAN single point with Bader charges (16 atoms, 864 k-points): 42 s on 16 vCPUs (Intel Xeon)."]}}